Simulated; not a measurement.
{"formula": "NaNdP4O12", "space_group": "P2_1/c", "property": "Bader charges", "method": {"name": "r²SCAN, with Bader's analysis of the density", "program": "our DFT code", "known_error": "In our tests on ten compounds of lanthanides with 4f in the core, our DFT code's charge on the lanthanide was 0.03 to 0.08 e higher than VASP's, and no other element's differed by more."}, "notes": ["Sites are numbered by element in the order of the structure's list, and are given only where an element's atoms differ by 0.05 e or more.", "A Bader charge is not an oxidation state: in a salt it's usually smaller, and in an alloy it also counts how the atoms share the space.", "Our own script averages the atoms' charges, and gives any maximum of the density on a bond between two like atoms of a non-metal or metalloid to those atoms.", "The remaining notes are on the crystal's structure and ground state.", "Nd is calculated as trivalent, with its 4f electrons held in the core, so their moment and levels are left out. Its PAW file is pslibrary's, regenerated with an added f projector that was set by agreement with VASP.", "The gap in r²SCAN is usually too narrow, but the 4f levels that are left out, above all Pr's and Tb's, can really lie inside a wide gap, and make the real one narrower still."], "values": {"mean_charges_e": {"Na": 0.91, "Nd": 2.41, "P": 3.88, "O": -1.57}, "charges_of_unlike_sites_e": {"O1": -1.61, "O2": -1.55, "O3": -1.61, "O4": -1.55, "O5": -1.56, "O6": -1.56, "O7": -1.61, "O8": -1.56, "O9": -1.56, "O10": -1.6, "O11": -1.55, "O12": -1.55}, "mean_basin_volumes_Å3": {"Na": 9.1, "Nd": 16.2, "P": 2.8, "O": 16.1}}, "structure": {"cell": {"a": 7.22, "b": 13.135, "c": 12.243, "beta": 125.62}, "sites": [["Na", "4e", 0.0645, 0.2215, 0.0652], ["Nd", "4e", 0.4619, 0.2176, 0.9763], ["P", "4e", 0.006, 0.6005, 0.2579], ["P", "4e", 0.1167, 0.6147, 0.7351], ["P", "4e", 0.3393, 0.6283, 0.1944], ["P", "4e", 0.4249, 0.0895, 0.6966], ["O", "4e", 0.0755, 0.5137, 0.7888], ["O", "4e", 0.0891, 0.1455, 0.8988], ["O", "4e", 0.0955, 0.6238, 0.1687], ["O", "4e", 0.19, 0.6071, 0.4051], ["O", "4e", 0.2001, 0.1651, 0.2928], ["O", "4e", 0.2144, 0.6895, 0.8466], ["O", "4e", 0.3033, 0.5801, 0.7116], ["O", "4e", 0.3182, 0.7108, 0.1041], ["O", "4e", 0.3406, 0.1609, 0.5821], ["O", "4e", 0.348, 0.5224, 0.1328], ["O", "4e", 0.3554, 0.1091, 0.7879], ["O", "4e", 0.4769, 0.1331, 0.159]], "relaxed_in": "r²SCAN", "starting_structure": "a measured one from the Crystallography Open Database"}, "ground_state": {"method": "r²SCAN", "program": "our DFT code", "energy_above_hull_meV_per_atom": 0, "magnetic_order_without_4f_moments": "none"}, "notes_on_the_results": {"notes": ["The basins leave out 3% of the cell, where the density is under 0.001 electrons per bohr³."]}, "run_times": {"this_property": ["Our DFT code, r²SCAN single point with Bader charges (72 atoms, 40 k-points): 73 s on 16 vCPUs (AMD EPYC)."]}}